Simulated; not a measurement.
{"formula": "TiIrSn", "space_group": "Cm", "property": "Mössbauer parameters", "of": {"nucleus": "193Ir"}, "method": {"name": "r²SCAN", "program": "dft", "known_error": "These runs use's own PAW data, which differ from the ground state's."}, "notes": ["Spin–orbit coupling is left out, which can move the gradients at and beside Ir and Sn. In our tests it moved some heavy elements' by next to nothing, and Bi's in Bi₂Se₃ by over half.", "Where the asymmetry is near 1, the signs and Vzz's axis say little.", "The remaining notes are on the crystal's structure and ground state.", "In an intermetallic compound, boride, carbide or silicide of a transition metal, the gap in r²SCAN can be too wide as well as too narrow."], "structure": {"cell": {"a": 7.661, "b": 4.566, "c": 7.47, "beta": 120.5}, "sites": [["Ti", "2a", 0, 0, 0], ["Ti", "2a", 0.0903, 0, 0.5097], ["Ir", "2a", 0.2854, 0, 0.911], ["Ir", "2a", 0.3388, 0, 0.3552], ["Sn", "2a", 0.5537, 0, 0.7705], ["Sn", "2a", 0.6422, 0, 0.2812]], "relaxed_in": "r²SCAN", "starting_structure": "a guess, made by putting other elements into another crystal's structure, and relaxing or resizing it with learned potentials"}, "values": {"sites": {"Ir1": {"isomer_shift_mm_per_s": 0.85, "quadrupole_splitting_mm_per_s": 2.65, "Vzz_1e21_V_per_m2": 15.0, "asymmetry": 0.98}, "Ir2": {"isomer_shift_mm_per_s": 0.64, "quadrupole_splitting_mm_per_s": 2.43, "Vzz_1e21_V_per_m2": 15.7, "asymmetry": 0.15, "Vzz_axis": "along c"}}, "mean_isomer_shift_mm_per_s": 0.74}, "ground_state": {"method": "r²SCAN", "program": "dft", "energy_above_hull_meV_per_atom": 0, "magnetic_order": "none"}, "notes_on_the_results": {"notes": ["The parameters are for atoms at rest. Velocities are for the γ ray of 73 keV. The splitting has the sign of eQVzz, for the ground level's tabulated quadrupole moment Q of +751 mb (Stone, IAEA, INDC(NDS)-0833, 2021). A site's number counts its element's sites in the structure's order.", "At Ir1 the asymmetry is so near 1 that the quadrupole splitting and Vzz have no sign.", "By Löwdin's projections in the DFT code, Ir1's d orbitals hold 8.07 electrons, and dxy + dx²−y² − (dxz + dyz)/2 − dz² is 0.00, with z along the axis of Vzz; Ir2's d orbitals hold 8.10 electrons, and dxy + dx²−y² − (dxz + dyz)/2 − dz² is −0.01, with z along the axis of Vzz. These counts move charge from anions to cations, so they compare only between sites with like neighbours, and to about 0.03 electron. A positive imbalance makes Vzz more positive, but uneven p orbitals, which aren't counted, often outweigh it.", "The isomer shift is against Ir metal, from the density at the nucleus by a straight line that is fitted to the measured shifts of 7 sites. So few sites make the known error itself unsure, and five of them are complex ions, which we calculated in salts of our own choice."]}, "run_times": {"this_property": ["r²SCAN single point with electric field gradients (6 atoms, 324 k-points): 30 s on 4 vCPUs (Intel Xeon).", "r²SCAN single point (6 atoms, 324 k-points): 31 s on 4 vCPUs (AMD EPYC).", "Together these used 4.1 vCPU-minutes."]}}